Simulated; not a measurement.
{"formula": "YZnInTe3", "space_group": "P2_1/m", "property": "electric field gradients and quadrupole couplings", "method": {"name": "r²SCAN+rVV10", "program": "dft", "known_error": "In our tests on 74 crystals, 83 quadrupole couplings of various elements lay typically 10% from the measured ones, and within 25% four times in five, though small ones can be far off."}, "notes": ["The gradients are for atoms at rest. Vzz is the tensor's principal value of largest size. A coupling is the size of eQVzz/h, for the isotope's tabulated quadrupole moment Q (Stone, IAEA, INDC(NDS)-0833, 2021). A site's number counts its element's sites in the structure's order.", "Spin–orbit coupling is left out, which can move the gradients at and beside In and Te. In our tests it moved some heavy elements' by next to nothing, and Bi's in Bi₂Se₃ by over half.", "The remaining notes are on the crystal's structure and ground state.", "Without spin–orbit coupling, a narrow gap in r²SCAN+rVV10 of a compound of Sb, Te, Hg or Tl can be too wide as well as too narrow."], "caution": "Some of these results are doubtful; see the notes after them.", "structure": {"cell": {"a": 9.376, "b": 4.321, "c": 9.929, "beta": 105.98}, "sites": [["Y", "2e", 0.1727, 0.25, 0.1444], ["Zn", "2e", 0.5843, 0.25, 0.6032], ["In", "2e", 0.7036, 0.25, 0.2189], ["Te", "2e", 0.0484, 0.25, 0.8252], ["Te", "2e", 0.2871, 0.25, 0.476], ["Te", "2e", 0.6003, 0.25, 0.8731]], "relaxed_in": "r²SCAN+rVV10", "starting_structure": "a calculated one from the Open Quantum Materials Database"}, "values": {"sites": {"Y": {"Vzz_1e21_V_per_m2": 1.59, "asymmetry": 0.67}, "Zn": {"Vzz_1e21_V_per_m2": -0.72, "asymmetry": 0.97, "isotope": "67Zn", "quadrupole_coupling_size_MHz": 2.13, "highest_NQR_line_MHz": 0.567}, "In": {"Vzz_1e21_V_per_m2": 2.34, "asymmetry": 0.15, "Vzz_axis": "towards a neighbouring Te", "isotope": "115In", "quadrupole_coupling_size_MHz": 43.7, "highest_NQR_line_MHz": 7.27}, "Te1": {"Vzz_1e21_V_per_m2": -7.62, "asymmetry": 0.84}, "Te2": {"Vzz_1e21_V_per_m2": -13.4, "asymmetry": 0.45}, "Te3": {"Vzz_1e21_V_per_m2": 23.0, "asymmetry": 0.18}}}, "ground_state": {"method": "r²SCAN+rVV10", "program": "dft", "energy_above_hull_meV_per_atom": 59, "magnetic_order": "none"}, "notes_on_the_results": {"notes": ["By Löwdin's projections, In's p orbital along the axis of Vzz holds 0.34 electrons, and the two across it 0.38 each on average. These counts move charge from anions to cations, so they compare only between sites with like neighbours, and to about 0.03 electron. In our tests an imbalance of under 0.2 electron followed the gradient poorly.", "Where the asymmetry is near 1, Vzz's sign and axis say little.", "The remaining notes are on the crystal's structure and ground state.", "The crystal's relaxation moved far from the starting structure."]}, "run_times": {"this_property": ["r²SCAN+rVV10 single point with electric field gradients (12 atoms, 100 k-points): 23 s on 16 vCPUs (Intel Xeon).", "r²SCAN+rVV10 single point (12 atoms, 100 k-points): 22 s on 16 vCPUs (Intel Xeon).", "Together these used 12 vCPU-minutes."]}}